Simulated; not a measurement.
{"formula": "SrGeS2", "space_group": "Pm", "property": "second-order optical susceptibility", "method": {"name": "r²SCAN perturbation theory to third order, for the electrons at low frequency with the ions held", "program": "The DFT code, with our own scripts for the figures over directions", "known_error": "In our tests on CdTe, ZnGeP₂, GaAs and ZnO, whose gaps in r²SCAN are under 1.5 eV, the largest entries were 1.2, 1.2, 1.35 and 3.2 times those measured with infrared light (ZnO's by Zu et al., arXiv:2304.14532), and a smaller entry was far rougher."}, "notes": ["The response has local fields but no excitons, and keeps r²SCAN's own gap, which is about 1.1 eV on its k-mesh, though a mesh can miss the band edges.", "d is half of χ⁽²⁾, in Voigt's notation with x along a, y along b and z normal to both. Symmetry, and Kleinman's at low frequency, gives the entries that aren't listed, and all change sign in the inverted crystal.", "A powder's d is Kurtz and Perry's root mean square over orientations, which ignores phase matching. The largest d is a size, without its sign."], "values": {"powder_d_pm_per_V": 155, "largest_d_with_pump_and_harmonic_polarised_alike_pm_per_V": 277, "light_polarised_for_that_d": "at θ = 84° from z and φ = 53° from x", "d_pm_per_V": {"d12": -226, "d11": -53.6, "d32": -43.4, "d33": 29.6, "d31": -14.7, "d13": 14.0}, "refractive_indices_for_light_polarised": {"at θ = 15° from z and φ = 0° from x": 2.528, "at θ = 75° from z and φ = 180° from x": 2.698, "along b": 3.177}, "miller_ratio_pm_per_V": 0.467}, "structure": {"cell": {"a": 4.174, "b": 4.06, "c": 5.79, "beta": 106.62}, "sites": [["Sr", "1a", 0, 0, 0], ["Ge", "1b", 0.369, 0.5, 0.4667], ["S", "1a", 0.7091, 0, 0.4406], ["S", "1b", 0.4555, 0.5, 0.873]], "relaxed_in": "r²SCAN", "starting_structure": "a calculated one from the Alexandria database"}, "ground_state": {"method": "r²SCAN", "program": "dft", "energy_above_hull_meV_per_atom": 68, "magnetic_order": "none"}, "notes_on_the_results": {"notes": ["Miller's ratio is the powder's d over the cube of the mean linear susceptibility. The run bounds its own numerical error at 0.11 pm/V in an entry of d.", "The remaining notes are on the crystal's structure and ground state.", "At its size, the gap in r²SCAN is typically 20 to 40% too narrow, by our tests, and can be under half the real one."]}, "run_times": {"this_property": ["r²SCAN DFPT Raman tensors and χ⁽²⁾ with their ground state (4 atoms, 144 k-points, 1,521-point k-mesh for the density and further k-points of its own for the field's response): 8.6 min on 16 vCPUs (Intel Xeon)."]}}